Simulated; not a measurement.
{"formula": "SrScIn2", "space_group": "P4/mmm", "property": "plasma frequency and Fermi velocity", "method": {"name": "r²SCAN", "program": "The DFT code and BoltzTraP2 26.3.1", "known_error": "In our tests on 28 metals, its plasma frequencies missed the measured ones by 13% in the median and were mostly too high, most of all in the magnets Fe and FeSn, at 1.7 and 2.6 times the measured."}, "notes": ["BoltzTraP2 interpolated the bands from 450 irreducible k-points. The sums over the Fermi surface are at 300 K, without spin–orbit coupling. The plasma frequency is Drude's, unscreened. All electrons are taken to have one mean free path λ, which isn't calculated. Correlations that make electrons heavier are left out."], "values": {"plasma_frequency_eV": 4.25, "rms_fermi_velocity_1e5_m_per_s": 5.79, "resistivity_times_mean_free_path_1e-16_ohm_m2": 17.0, "lowest_plasma_frequency_eV": 3.77, "highest_plasma_frequency_eV": 4.46, "resistivity_times_mean_free_path_along_best_axis_1e-16_ohm_m2": 15.3, "resistivity_times_mean_free_path_along_worst_axis_1e-16_ohm_m2": 21.5}, "structure": {"cell": {"a": 3.766, "c": 7.702}, "sites": [["Sr", "1a", 0, 0, 0], ["Sc", "1b", 0, 0, 0.5], ["In", "2h", 0.5, 0.5, 0.2928]], "relaxed_in": "r²SCAN", "starting_structure": "a calculated one from the Alexandria database"}, "ground_state": {"method": "r²SCAN", "program": "dft", "energy_above_hull_meV_per_atom": 49, "magnetic_order": "none"}, "notes_on_the_results": {"notes": ["The plasma frequency is 4.46 eV in the ab plane and 3.77 along c, with a root mean square of 4.25. On their own k-mesh, these sums have 0.56 states per eV and atom at the Fermi level.", "The resistivity times λ is 15.3 × 10⁻¹⁶ Ω m² in the ab plane and 21.5 along c, with a harmonic mean of 17.0."]}, "run_times": {"this_property": ["r²SCAN single point with band energies, 5 runs (4 atoms, 432 k-points): from 11 s (bands at 75 k-points) to 20 s (bands at 320 k-points) on 4 vCPUs, summing to 82 s.", "BoltzTraP2, band interpolation and Boltzmann transport, 3 runs (4 atoms, 5 bands): from 8 s (75 irreducible k-points) to 10 s (450 irreducible k-points) on 4 vCPUs (AMD EPYC), summing to 27 s.", "Together these used 7.3 vCPU-minutes."]}}